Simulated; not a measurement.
{"material": "Y₃Si₅ on InP(110)", "family": "semiconductors under one contact", "design": {"semiconductor": "InP", "face": "(110)", "contact": "Y3Si5"}, "name": "Y₃Si₅ on InP(110)", "semiconductor": "InP", "semiconductor_face": "(110)", "contact": "Y3Si5", "contact_structure": "AlB₂ type with ordered vacancies", "contact_space_group": "P-62m", "spin": "none, so any magnetic order is left out", "terminating_element": null, "segregated_element": null, "method": "Periodic cells of alternating semiconductor and contact, each with two interfaces and its own orientation of the contact, which takes the strain. The learned potential PET-MAD chose each cell's endings and arrangement. Our DFT code then relaxed all but the semiconductor's middle in r²SCAN (PAW, 480 eV). A barrier joins r²SCAN's Fermi level to the bulk's HSE06 band edges through the electrostatic potential in that middle, with spin–orbit coupling in the valence edge. It and the interface energy are means of the cell's two interfaces. The interface energy is against the bulk semiconductor and the strained contact, whose strain energy is the learned potential's, at the chemical potentials given, which are in the middle of any range that is left free, and against the pure element for any added atoms. That with no reservoir has each cell at the potentials that favour it least, of those that the two crystals allow. A relaxation has settled once its forces are under 0.12 eV/Å and the next step promises under 0.03 eV, or once they are under 0.35 eV/Å and two steps have gained under 0.03 eV.", "check_against_measurements": {"summary": "The calculated electron barriers were compared with 84 published values, for cleanly laid metals and a few silicides on 16 semiconductors, and their difference between two semiconductors under one contact was 0.42 eV off (root mean square), or 0.38 eV without two partly finished cases. Diamond, SiC, GaN and ZnO were then set aside, as their barriers had been 0.6 to 1.2 eV off in separate checks of changing the contact, and on the other eleven it was 0.30 eV off, against 0.58 eV for predicting none, with barriers that were 0.16 eV too low on average, and nearly 0.4 eV on ZnS, ZnTe and CdTe. The difference between two contacts on one III–V crystal was worse than predicting none, and so was that between two nitrides or other such compounds on Si or Ge. On Ge, counting a later comparison, six of the seven contacts that were calculated under 0.35 eV measure 0.49 to 0.60. The ordered alloys, InAs, GaSb, AlSb, AlP, BP, BAs, BeTe, CdSe, the polar faces of CdS, compound contacts on any of these but Si and Ge, hole barriers, interface energies and the effect of changing the face are unchecked.", "properties": {"electron barrier": {"bar": "missed, with an error in a change of 0.42 eV, against a bar of 0.40 and 1.50 for predicting no change, once two partly finished cases are counted", "least_change_taken_as_resolved": "0.45 eV"}}, "failed": {"a barrier's change between two contacts on one III–V crystal": "an error in a change of 0.22 eV, against a bar of 0.40 and 0.17 for predicting no change", "a barrier's change between two nitrides or other such compounds on Si or Ge": "an error in a change of 0.36 eV, against a bar of 0.40 and 0.26 for predicting no change"}}, "notes": ["every interface is clean and at 0 K; the search lets the outer 3 to 4 Å of each crystal mix, which for a reactive metal can take up most or all of the contact, as that may be only 11 Å thick", "the search is short and can miss the lowest arrangement, and the barriers have no image lowering or band bending", "the k-mesh is shifted to leave out the zone's centre, so states at a band's very edge aren't sampled; a negative barrier means that the Fermi level lies in the band, and its size is rough", "VASP supplied the band edges' small steps from the k-mesh to the true extrema, and the spin–orbit shift"], "caution": "Some of these results are doubtful; see the notes after them.", "electron_barrier_eV": -0.07, "hole_barrier_eV": 1.41, "hse06_band_gap_eV": 1.34, "interface_energy_J_per_m2": -0.08, "interface_energy_with_no_reservoir_J_per_m2": 0.68, "values_are": "means over the cells", "cells_without_a_result": 0, "barrier_standard_error_eV": 0.14, "barrier_standard_error_is": "from the 0.14 eV by which such a contact's cells usually scatter", "chemical_potentials_against_the_elements_eV": {"In": -0.38, "P": -0.38, "Y": -0.96, "Si": -0.58}, "cells": [{"contact_face": "(11-20)", "contact_strains_percent": [2.7, 0.3], "area_angstrom2": 98.6, "formula": "In53P55Si40Y33", "electron_barrier_eV": -0.07, "hole_barrier_eV": 1.41, "interface_energy_J_per_m2": -0.08, "k_mesh": [4, 2, 1], "largest_force_eV_per_angstrom": 0.111, "relaxation_settled": true, "thickest_mixed_layer_angstrom": 2.5, "contact_atoms": 73, "contact_atoms_over_3.6_angstrom_from_the_semiconductors": 50, "structure_from_the_learned_potential": {"lattice_angstrom": [[8.349, 0.0, 0.0], [0.0, 11.807, 0.0], [-4.194, -1.141, 43.82]], "species": ["Si", "Si", "Si", "Si", "Si", "Si", "Si", "Si", "Si", "Si", "Y", "Y", "Y", "Y", "Y", "Y", "In", "In", "Y", "Y", "In", "In", "P", "P", "P", "P", "P", "P", "P", "P", "In", "In", "In", "In", "In", "In", "P", "P", "In", "In", "P", "P", "P", "P", "P", "P", "In", "In", "In", "In", "In", "In", "In", "In", "P", "P", "P", "P", "In", "In", "In", "In", "P", "P", "P", "P", "In", "In", "In", "In", "P", "P", "P", "P", "In", "In", "In", "In", "P", "P", "P", "P", "In", "In", "In", "In", "P", "P", "P", "P", "In", "In", "In", "In", "P", "P", "P", "P", "In", "In", "P", "P", "In", "In", "P", "P", "In", "In", "In", "P", "P", "P", "P", "In", "In", "P", "In", "In", "Y", "In", "P", "P", "In", "P", "P", "P", "P", "Y", "Y", "Y", "Y", "Y", "Y", "Si", "Si", "Si", "Si", "Si", "Si", "Si", "Si", "Si", "Si", "Y", "Y", "Y", "Y", "Y", "Y", "Si", "Si", "Si", "Si", "Si", "Si", "Si", "Si", "Si", "Si", "Y", "Y", "Y", "Y", "Y", "Y", "Si", "Si", "Si", "Si", "Si", "Si", "Si", "Si", "Si", "Si", "Y", "Y", "Y", "Y", "Y", "Y"], "cartesian_positions_angstrom": [[6.282, 8.242, -18.473], [2.107, 8.241, -18.47], [2.111, 4.223, -18.189], [6.286, 4.227, -18.193], [2.111, 0.609, -18.127], [6.285, 0.608, -18.126], [6.284, 10.244, -17.092], [2.109, 10.244, -17.092], [2.108, 6.295, -16.882], [6.283, 6.295, -16.883], [4.198, 4.27, -16.219], [8.371, 4.27, -16.219], [4.196, 8.338, -16.198], [8.37, 8.338, -16.198], [8.373, 0.309, -16.081], [4.198, 0.309, -16.081], [6.284, 2.445, -14.042], [2.11, 2.445, -14.042], [6.281, 6.051, -13.937], [2.106, 6.051, -13.937], [6.278, 9.17, -13.859], [2.103, 9.171, -13.859], [8.364, 10.652, -13.741], [4.189, 10.652, -13.741], [4.192, 4.349, -13.407], [8.367, 4.349, -13.407], [6.277, 1.534, -11.588], [2.102, 1.534, -11.587], [2.102, 7.463, -11.533], [6.276, 7.463, -11.533], [8.363, 0.064, -11.489], [4.189, 0.064, -11.489], [8.364, 5.934, -11.268], [4.19, 5.934, -11.268], [6.272, 2.929, -9.446], [2.097, 2.929, -9.446], [8.36, 10.353, -9.422], [4.185, 10.354, -9.423], [6.271, 8.901, -9.373], [2.097, 8.901, -9.373], [4.186, 4.398, -9.303], [8.36, 4.399, -9.303], [2.094, 1.477, -7.336], [6.268, 1.477, -7.335], [6.267, 7.387, -7.323], [2.092, 7.387, -7.322], [8.354, 11.813, -7.296], [4.18, 11.812, -7.296], [8.353, 5.922, -7.257], [4.178, 5.923, -7.256], [2.087, 2.952, -5.218], [2.087, 8.855, -5.218], [6.262, 2.952, -5.218], [6.262, 8.855, -5.218], [0.0, 10.331, -5.218], [0.0, 4.428, -5.218], [4.174, 10.331, -5.218], [4.174, 4.428, -5.218], [4.174, 5.904, -3.131], [4.174, 0.0, -3.131], [0.0, 5.904, -3.131], [0.0, 0.0, -3.131], [2.087, 1.476, -3.131], [2.087, 7.38, -3.131], [6.262, 1.476, -3.131], [6.262, 7.38, -3.131], [6.262, 8.855, -1.044], [6.262, 2.952, -1.044], [2.087, 8.855, -1.044], [2.087, 2.952, -1.044], [4.174, 4.428, -1.044], [4.174, 10.331, -1.044], [0.0, 4.428, -1.044], [0.0, 10.331, -1.044], [0.0, 0.0, 1.044], [0.0, 5.904, 1.044], [4.174, 0.0, 1.044], [4.174, 5.904, 1.044], [6.262, 7.38, 1.044], [6.262, 1.476, 1.044], [2.087, 7.38, 1.044], [2.087, 1.476, 1.044], [2.087, 2.952, 3.131], [2.087, 8.855, 3.131], [6.262, 2.952, 3.131], [6.262, 8.855, 3.131], [0.0, 10.331, 3.131], [0.0, 4.428, 3.131], [4.174, 10.331, 3.131], [4.174, 4.428, 3.131], [4.174, 5.904, 5.218], [4.174, 0.0, 5.218], [0.0, 5.904, 5.218], [0.0, 0.0, 5.218], [2.087, 1.476, 5.218], [2.087, 7.38, 5.218], [6.262, 1.476, 5.218], [6.262, 7.38, 5.218], [6.216, 3.042, 7.201], [2.118, 2.924, 7.28], [0.02, 4.37, 7.29], [4.182, 10.305, 7.292], [6.268, 8.827, 7.333], [2.061, 8.835, 7.325], [8.34, 10.348, 7.316], [4.124, 4.468, 7.362], [8.314, 0.177, 9.257], [4.465, 11.759, 9.344], [8.275, 5.796, 9.372], [6.298, 1.704, 9.356], [1.978, 7.362, 9.443], [6.195, 7.318, 9.462], [2.236, 1.434, 9.466], [4.088, 5.899, 9.499], [2.087, 3.182, 11.371], [8.056, 10.632, 11.382], [6.228, 3.161, 11.466], [0.851, 8.237, 11.608], [2.296, 11.137, 11.596], [5.524, 10.428, 11.752], [8.333, 4.575, 11.805], [4.139, 4.652, 11.856], [6.475, 7.192, 12.055], [6.219, 1.262, 13.414], [2.134, 1.33, 13.426], [2.189, 9.172, 13.627], [6.17, 9.184, 14.06], [4.179, 7.154, 14.318], [0.027, 7.164, 14.463], [8.304, 11.109, 14.354], [8.341, 3.246, 14.492], [4.18, 3.245, 14.514], [4.195, 11.115, 14.59], [6.266, 5.245, 15.397], [2.094, 5.247, 15.414], [6.264, 1.271, 15.653], [2.08, 1.212, 15.677], [6.254, 7.468, 16.479], [2.116, 7.45, 16.503], [2.065, 10.813, 16.612], [6.286, 10.884, 16.655], [2.088, 3.289, 16.779], [6.26, 3.312, 16.804], [4.175, 1.222, 17.755], [8.346, 1.216, 17.739], [4.175, 5.252, 17.725], [8.354, 5.233, 17.738], [4.18, 9.175, 17.884], [8.343, 9.154, 17.876], [6.264, 7.123, 18.844], [2.089, 7.125, 18.855], [6.268, 11.396, 19.069], [2.082, 11.341, 19.009], [6.268, 2.728, 19.161], [2.085, 2.721, 19.154], [6.265, 9.172, 20.043], [2.089, 9.161, 20.05], [6.264, 5.059, 19.979], [2.095, 5.051, 19.975], [4.18, 7.13, 21.058], [8.347, 7.128, 21.059], [4.172, 11.004, 21.16], [8.355, 11.004, 21.159], [4.177, 3.284, 21.157], [8.35, 3.288, 21.161], [6.264, 1.239, 21.86], [2.089, 1.242, 21.869], [6.263, 5.455, 22.362], [2.09, 5.467, 22.36], [6.266, 8.797, 22.412], [2.091, 8.782, 22.42], [6.264, 3.215, 23.285], [2.09, 3.222, 23.28], [6.264, 11.084, 23.306], [2.089, 11.079, 23.308], [4.176, 1.242, 24.331], [8.353, 1.243, 24.331], [4.177, 5.12, 24.488], [8.351, 5.121, 24.488], [4.178, 9.169, 24.502], [8.351, 9.168, 24.502]]}, "structure_relaxed_in_r2scan": {"lattice_angstrom": [[8.349, 0.0, 0.0], [0.0, 11.807, 0.0], [-4.188, -1.109, 43.805]], "species": ["Si", "Si", "Si", "Si", "Si", "Si", "Si", "Si", "Si", "Si", "Y", "Y", "Y", "Y", "Y", "Y", "In", "In", "Y", "Y", "In", "In", "P", "P", "P", "P", "P", "P", "P", "P", "In", "In", "In", "In", "In", "In", "P", "P", "In", "In", "P", "P", "P", "P", "P", "P", "In", "In", "In", "In", "In", "In", "In", "In", "P", "P", "P", "P", "In", "In", "In", "In", "P", "P", "P", "P", "In", "In", "In", "In", "P", "P", "P", "P", "In", "In", "In", "In", "P", "P", "P", "P", "In", "In", "In", "In", "P", "P", "P", "P", "In", "In", "In", "In", "P", "P", "P", "P", "In", "In", "P", "P", "In", "In", "P", "P", "In", "In", "In", "P", "P", "P", "P", "In", "In", "P", "In", "In", "Y", "In", "P", "P", "In", "P", "P", "P", "P", "Y", "Y", "Y", "Y", "Y", "Y", "Si", "Si", "Si", "Si", "Si", "Si", "Si", "Si", "Si", "Si", "Y", "Y", "Y", "Y", "Y", "Y", "Si", "Si", "Si", "Si", "Si", "Si", "Si", "Si", "Si", "Si", "Y", "Y", "Y", "Y", "Y", "Y", "Si", "Si", "Si", "Si", "Si", "Si", "Si", "Si", "Si", "Si", "Y", "Y", "Y", "Y", "Y", "Y"], "cartesian_positions_angstrom": [[6.278, 8.219, -18.511], [2.104, 8.219, -18.504], [2.105, 4.198, -18.146], [6.279, 4.196, -18.148], [2.104, 0.523, -18.146], [6.278, 0.515, -18.149], [6.277, 10.186, -17.08], [2.102, 10.191, -17.08], [2.103, 6.296, -16.936], [6.278, 6.296, -16.94], [4.191, 4.3, -16.178], [8.365, 4.299, -16.178], [4.19, 8.306, -16.224], [8.364, 8.305, -16.225], [8.364, 0.277, -16.091], [4.192, 0.278, -16.091], [6.277, 2.479, -14.104], [2.102, 2.479, -14.105], [6.275, 6.061, -13.937], [2.1, 6.06, -13.937], [6.276, 9.165, -13.866], [2.101, 9.165, -13.867], [8.362, 10.642, -13.725], [4.188, 10.642, -13.726], [4.188, 4.4, -13.391], [8.361, 4.401, -13.39], [6.272, 1.551, -11.609], [2.098, 1.551, -11.61], [2.098, 7.465, -11.52], [6.272, 7.465, -11.519], [8.359, 0.086, -11.506], [4.185, 0.086, -11.507], [8.36, 5.95, -11.269], [4.186, 5.95, -11.268], [6.27, 2.927, -9.47], [2.095, 2.927, -9.47], [8.356, 10.371, -9.428], [4.182, 10.371, -9.429], [6.269, 8.911, -9.39], [2.094, 8.911, -9.39], [4.182, 4.397, -9.304], [8.357, 4.397, -9.304], [2.092, 1.485, -7.328], [6.266, 1.485, -7.328], [6.266, 7.399, -7.317], [2.091, 7.399, -7.317], [8.353, 11.815, -7.311], [4.179, 11.814, -7.312], [8.353, 5.925, -7.275], [4.178, 5.925, -7.275], [2.087, 2.952, -5.218], [2.087, 8.855, -5.218], [6.262, 2.952, -5.218], [6.262, 8.855, -5.218], [0.0, 10.331, -5.218], [0.0, 4.428, -5.218], [4.174, 10.331, -5.218], [4.174, 4.428, -5.218], [4.174, 5.904, -3.131], [4.174, 0.0, -3.131], [0.0, 5.904, -3.131], [0.0, 0.0, -3.131], [2.087, 1.476, -3.131], [2.087, 7.38, -3.131], [6.262, 1.476, -3.131], [6.262, 7.38, -3.131], [6.262, 8.855, -1.044], [6.262, 2.952, -1.044], [2.087, 8.855, -1.044], [2.087, 2.952, -1.044], [4.174, 4.428, -1.044], [4.174, 10.331, -1.044], [0.0, 4.428, -1.044], [0.0, 10.331, -1.044], [0.0, 0.0, 1.044], [0.0, 5.904, 1.044], [4.174, 0.0, 1.044], [4.174, 5.904, 1.044], [6.262, 7.38, 1.044], [6.262, 1.476, 1.044], [2.087, 7.38, 1.044], [2.087, 1.476, 1.044], [2.087, 2.952, 3.131], [2.087, 8.855, 3.131], [6.262, 2.952, 3.131], [6.262, 8.855, 3.131], [0.0, 10.331, 3.131], [0.0, 4.428, 3.131], [4.174, 10.331, 3.131], [4.174, 4.428, 3.131], [4.174, 5.904, 5.218], [4.174, 0.0, 5.218], [0.0, 5.904, 5.218], [0.0, 0.0, 5.218], [2.087, 1.476, 5.218], [2.087, 7.38, 5.218], [6.262, 1.476, 5.218], [6.262, 7.38, 5.218], [6.207, 3.027, 7.245], [2.119, 2.917, 7.313], [0.014, 4.366, 7.269], [4.178, 10.273, 7.226], [6.274, 8.818, 7.348], [2.055, 8.832, 7.346], [8.335, 10.358, 7.315], [4.122, 4.48, 7.356], [8.293, 0.196, 9.285], [4.393, 11.664, 9.34], [8.289, 5.78, 9.375], [6.223, 1.656, 9.366], [1.979, 7.365, 9.458], [6.215, 7.319, 9.451], [2.207, 1.444, 9.454], [4.1, 5.905, 9.529], [2.104, 3.184, 11.417], [8.055, 10.634, 11.399], [6.221, 3.153, 11.475], [0.823, 8.264, 11.602], [2.344, 11.168, 11.624], [5.504, 10.548, 11.876], [8.328, 4.575, 11.78], [4.166, 4.692, 11.879], [6.468, 7.191, 12.054], [6.229, 1.276, 13.441], [2.119, 1.348, 13.461], [2.197, 9.15, 13.629], [6.196, 9.111, 14.133], [4.187, 7.139, 14.32], [0.04, 7.189, 14.487], [8.307, 11.147, 14.355], [8.346, 3.208, 14.529], [4.189, 3.191, 14.562], [4.224, 11.167, 14.591], [6.273, 5.238, 15.352], [2.097, 5.239, 15.394], [6.287, 1.293, 15.686], [2.079, 1.23, 15.712], [6.266, 7.374, 16.509], [2.12, 7.347, 16.553], [2.06, 10.83, 16.61], [6.294, 10.922, 16.661], [2.089, 3.308, 16.774], [6.265, 3.346, 16.785], [4.184, 1.266, 17.764], [8.346, 1.267, 17.763], [4.187, 5.241, 17.763], [8.348, 5.237, 17.77], [4.192, 9.158, 17.849], [8.338, 9.145, 17.86], [6.266, 7.119, 18.865], [2.091, 7.133, 18.879], [6.275, 11.404, 19.048], [2.079, 11.351, 18.986], [6.268, 2.842, 19.127], [2.09, 2.828, 19.122], [6.263, 9.187, 19.999], [2.094, 9.185, 20.006], [6.263, 5.087, 20.011], [2.096, 5.085, 19.989], [4.181, 7.134, 21.054], [8.349, 7.132, 21.056], [4.173, 11.013, 21.133], [8.357, 11.007, 21.14], [4.181, 3.302, 21.166], [8.349, 3.307, 21.171], [6.265, 1.247, 21.876], [2.09, 1.249, 21.884], [6.262, 5.398, 22.358], [2.091, 5.407, 22.345], [6.264, 8.906, 22.353], [2.088, 8.902, 22.359], [6.263, 3.197, 23.3], [2.091, 3.202, 23.297], [6.264, 11.114, 23.296], [2.092, 11.114, 23.296], [4.176, 1.246, 24.319], [8.353, 1.246, 24.317], [4.175, 5.088, 24.496], [8.352, 5.088, 24.496], [4.177, 9.2, 24.476], [8.351, 9.199, 24.477]]}}], "notes_on_the_results": {"notes": ["at electron barriers under 0.09 eV the Fermi level is inside r²SCAN's own conduction band, whose electrons may hold the barrier up", "in its cell the two crystals have mixed, so the interface isn't abrupt: the barrier there is that of the mixed layer found, and not of the contact's own crystal and face, and the interface energy includes the heat of that reaction, as far as this thin cell and short search let it go", "the search could add or remove atoms at the chemical potentials given, as if from a reservoir, and the interface energy includes what that gained; had the two crystals been their only source, with pure elements left over, the same cells would give 0.68 J/m², or less if those elements reacted in turn"]}, "run_times": ["structure search with the learned potential PET-MAD (181 atoms): 990 s on 16 vCPUs (AMD EPYC).", "r²SCAN relaxation in our DFT code (181 atoms): 187 s on 16 vCPUs (AMD EPYC).", "r²SCAN single point in our DFT code (181 atoms): 840 s on 16 vCPUs (AMD EPYC)."]}